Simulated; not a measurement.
{"formula": "YbPtO3", "space_group": "Cmcm", "property": "Bader charges", "method": {"name": "r²SCAN, with Bader's analysis of the density", "program": "our DFT code", "known_error": "In our tests on over 100 crystals, our DFT code's and VASP's mean charges of an element differed by 0.01 e in the median, and by about 0.3 e at most, in perchlorates, where our DFT code's match a calculation with all the electrons."}, "notes": ["A Bader charge is not an oxidation state: in a salt it's usually smaller, and in an alloy it also counts how the atoms share the space.", "Our own script averages the atoms' charges, and gives any maximum of the density on a bond between two like atoms of a non-metal or metalloid to those atoms.", "Electrons between the atoms, as in an electride, count as an atom's unless the density has a maximum there.", "The values leave out spin–orbit coupling.", "The remaining notes are on the crystal's structure and ground state.", "r²SCAN binds trivalent Yb too weakly, by about 0.6 eV for each Yb atom beyond its usual error, and divalent YbCl₂ by 0.4, in our tests against measurement. It also puts Yb's filled 4f levels too high, which narrows the gap of a compound of divalent Yb or closes it.", "r²SCAN can give a metal moments that are too large, or that the real one lacks, and can choose the wrong order."], "caution": "The crystal's structure or ground state is in some doubt; see the notes after the results.", "values": {"mean_charges_e": {"Yb": 1.95, "Pt": 1.32, "O": -1.09}, "mean_basin_volumes_Å3": {"Yb": 12.1, "Pt": 13.5, "O": 10.8}}, "structure": {"cell": {"a": 3.304, "b": 9.773, "c": 7.182}, "sites": [["Yb", "4c", 0, 0.2493, 0.25], ["Pt", "4a", 0, 0, 0], ["O", "4c", 0, 0.9081, 0.25], ["O", "8f", 0, 0.3658, 0.5471]], "relaxed_in": "r²SCAN", "starting_structure": "a calculated one from the Alexandria database"}, "ground_state": {"method": "r²SCAN", "program": "our DFT code", "energy_above_hull_meV_per_atom": 250, "magnetic_order": "antiferromagnetic"}, "notes_on_the_results": {"notes": ["The remaining notes are on the crystal's structure and ground state.", "Another structure of this formula, one built by analogy with a form of YbNiO₃, in space group Pnma, lies 22 meV per atom below the crystal.", "With an open 4f shell on Yb, the crystal may really have a gap: in our tests r²SCAN left none in NaYbS₂, to which HSE06 gave 2.2 eV."]}, "run_times": {"this_property": ["Our DFT code, r²SCAN single point with Bader charges (20 atoms, 400 k-points, spin-polarised): 32 min on 16 vCPUs (Intel Xeon)."]}}